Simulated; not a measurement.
{"formula": "BaHgSe2", "space_group": "Pmc2_1", "property": "spin–orbit splittings at the band edges", "method": {"name": "r²SCAN with spin–orbit coupling", "program": "dft", "known_error": "In our tests on 11 semiconductors with no atom heavier than tellurium, r²SCAN's split-off energies were typically 5% under the measured ones (in Carrier and Wei, arXiv:cond-mat/0403409), while its gaps are usually too narrow, and its spin splittings have had only one test against measurement (Sakano et al., arXiv:1205.3005)."}, "notes": ["The bands, and so the gap, were made self-consistent with spin–orbit coupling, with no atom moved.", "Coordinates of k are in the reciprocal axes of the conventional cell.", "The remaining notes are on the crystal's structure and ground state.", "Without spin–orbit coupling, a narrow gap in r²SCAN+rVV10 of a compound of Sb, Te, Hg or Tl can be too wide as well as too narrow."], "values": {"r²SCAN_gap_without_the_coupling_eV": 1.18, "r²SCAN_gap_with_the_coupling_eV": 1.1, "valence_top_at": "near k = (0.06, 0, 0)", "conduction_bottom_at": "zone-boundary point k = (0, 0.5, 0)", "valence_spin_splitting_meV": 73, "valence_spin_splitting_coefficient_α_eV_Å": 0.52, "conduction_spin_splitting_meV": 0, "conduction_spin_splitting_coefficient_α_eV_Å": 0.11}, "measured": ["Measured: band gap 1.56 eV (optical diffuse reflectance spectroscopy)."], "structure": {"cell": {"a": 4.374, "b": 14.906, "c": 7.608}, "sites": [["Ba", "2a", 0, 0.1012, 0], ["Ba", "2a", 0, 0.3916, 0.3201], ["Hg", "2b", 0.5, 0.1433, 0.5066], ["Hg", "2b", 0.5, 0.3515, 0.8395], ["Se", "2a", 0, 0.2263, 0.621], ["Se", "2b", 0.5, 0.0164, 0.2755], ["Se", "2b", 0.5, 0.2603, 0.1116], ["Se", "2b", 0.5, 0.4701, 0.6113]], "relaxed_in": "r²SCAN+rVV10", "starting_structure": "a measured one from the Crystallography Open Database"}, "ground_state": {"method": "r²SCAN+rVV10", "program": "dft", "energy_above_hull_meV_per_atom": 0, "magnetic_order": "none"}, "notes_on_the_results": {"notes": ["Without the coupling, neither edge is a threefold level that lies clear of the other bands, so no split-off energy is given.", "Spins at the valence edge: the band's two branches lie 73 meV apart. The edge lies 0.090 Å⁻¹ from Γ, where time reversal makes them meet, and 20 meV higher than the band there. Near Γ they part by 2αk, with a linear coefficient α of 0.52 eV Å along [1 0 0], 0.08 along [0 1 0], and next to nothing at right angles to both. The spins keep mostly to one axis, along [0 1 0]. Their component along it makes up 99% of their squared length, with each direction of k weighted by its splitting squared. Rashba's pattern makes up 58% of the spins' squared length, with the same weights.", "Spins at the conduction edge: the band's two branches lie within 1 meV of each other. Near the zone-boundary point k = (0, 0.5, 0) they part by 2αk, with a linear coefficient α of 0.11 eV Å along [1 0 0], 0.05 along [0 1 0], and next to nothing at right angles to both. The spins turn the opposite way to k as k goes round the point, in Dresselhaus's pattern. Their component along any one axis makes up at most 82% of their squared length, with each direction of k weighted by its splitting squared. Rashba's pattern makes up 12% of the spins' squared length, with the same weights."]}, "run_times": {"this_property": ["r²SCAN single point, 2 runs (16 atoms): 19 s (24 k-points) and 53 s (80 k-points) on 4 vCPUs (AMD EPYC).", "r²SCAN single point with band energies (16 atoms, 24 k-points, bands at 44 k-points): 22 s on 16 vCPUs (Intel Xeon).", "r²SCAN single point with band energies, 2 runs (16 atoms, 24 k-points): 22 s (bands at 7 k-points) and 26 s (bands at 8 k-points) on 4 vCPUs (AMD EPYC).", "r²SCAN+SOC single point with band energies (16 atoms, 24 k-points, with a search for the band edges over many further k-points): 1.9 min on 16 vCPUs (AMD EPYC).", "Together these used 44 vCPU-minutes."]}}